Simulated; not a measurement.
{"formula": "MgIn2HfO6", "space_group": "R3", "property": "lattice thermal conductivity", "of": {"temperature_K": 300}, "method": {"name": "the phonons' Boltzmann equation with three-phonon, four-phonon and isotope scattering, and wave-like tunnelling between branches, on forces from r²SCAN", "program": "The DFT code, phono3py 4.13 and FourPhonon 1.3, with our own scripts for the force constants", "known_error": "In our test of r²SCAN near 300 K on 44 crystals that are bonded in three dimensions, it lay typically 13% above single crystals' measured values and 50% above polycrystals', and one in ten was off by a factor of 2."}, "notes": ["The crystal is taken as perfectly ordered, and any mixing of its elements on one kind of site, as in a solid solution, would usually lower the conductivity, and greatly if their masses differ widely.", "The conductivity is a mean over directions, for the perfect lattice as it is at 0 K, whether or not that survives to this temperature.", "The force constants were fitted to the forces in 142 randomly displaced supercells, with Born charges found by perturbation theory with r²SCAN.", "The strongest bonds set the cubic forces' share, which says little of a loosely held atom.", "The carriers' medians are weighted by the heat that each mode carries, and that of the free path needn't be the product of the other two. These medians follow whichever modes still carry the heat, so more scattering can raise them.", "Branches are counted from the lowest at each wavevector.", "The phonons' mesh has 1,089 wavevectors, and a listed mode's share of the heat is that of all its equivalent wavevectors together. The modes nearest Γ also stand for the longer waves that the mesh misses, so their shares, and those of the lowest frequencies, depend on the mesh.", "Tunnelling between branches is in the conductivity, and is left out of the shares of the heat and of the medians.", "An element's sites are numbered in the order in which the structure lists them.", "Wavevectors q are in the reciprocal axes of the conventional cell.", "The values leave out spin–orbit coupling.", "The remaining notes are on the crystal's structure and ground state.", "The gap in r²SCAN is typically 20 to 30% too narrow, by our tests."], "structure": {"cell": {"a": 5.39, "c": 14.407}, "sites": [["Mg", "3a", 0, 0, 0], ["In", "3a", 0, 0, 0.2149], ["In", "3a", 0, 0, 0.7115], ["Hf", "3a", 0, 0, 0.5001], ["O", "9b", 0.0167, 0.7124, 0.6015], ["O", "9b", 0.0225, 0.3748, 0.7693]], "relaxed_in": "r²SCAN", "starting_structure": "a calculated one from the Alexandria database"}, "values": {"conductivity_W_per_m_K": 7.8, "conductivity_by_axis_W_per_m_K": {"a": 7.7, "b": 7.7, "c": 8.1}, "isotopically_pure_conductivity_W_per_m_K": 7.8, "conductivity_in_100_nm_grains_W_per_m_K": 4.0, "frequency_below_which_heat_is_carried_in_100_nm_grains_cm-1": {"50%": 70, "90%": 172}, "percent_of_heat_by_the_lowest_three_branches_in_100_nm_grains": 81, "lattice_thermal_diffusivity_mm2_per_s": 2.9, "isochoric_heat_capacity_MJ_per_m3_K": 2.69, "heat_carriers": {"median_free_path_nm": 94, "median_speed_km_per_s": 3.1, "median_lifetime_ps": 24, "percent_of_heat_capacity_that_carries_half_the_heat": 0.43}, "frequency_below_which_heat_is_carried_cm-1": {"50%": 54, "90%": 107}, "percent_of_heat_by_frequency_cm-1": {"0 to 40": 24, "40 to 60": 35, "60 to 80": 20, "80 to 100": 10, "100 to 120": 2, "120 to 140": 2, "140 to 160": 1, "160 to 180": 1, "over 180": 4}, "percent_of_heat_by_branch": {"1": 20, "2": 38, "3": 32, "4": 1, "5": 2, "6": 1, "7 to 30": 6}, "modes_that_carry_the_most_heat": [{"branch": 3, "at": "q = (1/11, 0, 0)", "equivalent_wavevectors": 6, "frequency_cm-1": 41, "speed_km_per_s": 6.1, "lifetime_ps": 62, "percent_of_heat": 9.4}, {"branch": 2, "at": "q = (1/11, 0, 0)", "equivalent_wavevectors": 6, "frequency_cm-1": 21, "speed_km_per_s": 3.3, "lifetime_ps": 120, "percent_of_heat": 5.4}, {"branch": 3, "at": "q = (0, 0, 1/3)", "equivalent_wavevectors": 2, "frequency_cm-1": 44, "speed_km_per_s": 5.5, "lifetime_ps": 87, "percent_of_heat": 4.8}, {"branch": 2, "at": "q = (1/11, 0, 1/3)", "equivalent_wavevectors": 6, "frequency_cm-1": 33, "speed_km_per_s": 3.2, "lifetime_ps": 110, "percent_of_heat": 4.6}, {"branch": 1, "at": "q = (0, 1/11, 1/3)", "equivalent_wavevectors": 6, "frequency_cm-1": 32, "speed_km_per_s": 3.1, "lifetime_ps": 82, "percent_of_heat": 3.3}, {"branch": 3, "at": "q = (1/11, 0, 1/3)", "equivalent_wavevectors": 6, "frequency_cm-1": 59, "speed_km_per_s": 5.6, "lifetime_ps": 24, "percent_of_heat": 3.0}, {"branch": 2, "at": "q = (0, 1/11, 1/3)", "equivalent_wavevectors": 6, "frequency_cm-1": 34, "speed_km_per_s": 3.2, "lifetime_ps": 60, "percent_of_heat": 2.6}, {"branch": 3, "at": "q = (1/11, 1/11, 0)", "equivalent_wavevectors": 6, "frequency_cm-1": 69, "speed_km_per_s": 5.7, "lifetime_ps": 22, "percent_of_heat": 2.3}], "heat_capacity_weighted_anharmonic_linewidth_percent_of_frequency": 1.9, "cubic_forces_at_classical_thermal_displacements_percent_of_harmonic": 16, "four_phonon_percent_of_heat_carrying_phonons_scattering": 4, "tunnelling_percent_of_conductivity": 3}, "ground_state": {"method": "r²SCAN", "program": "dft", "energy_above_hull_meV_per_atom": 59, "magnetic_order": "none"}, "notes_on_the_results": {"notes": ["The conductivity would be 4% higher without four-phonon scattering, and unchanged in the relaxation-time approximation.", "Our own correction for the longest sound waves, which phono3py's mesh samples poorly, gives 16% of the conductivity.", "The grains' walls are taken to scatter every phonon. The conductivity in grains includes 0.26 W/(m K) of tunnelling, which was calculated again with the walls' scattering added to the modes' widths.", "Tunnelling isn't calculated again for the mean values without four-phonon scattering and with one isotope of each element, but is held at 0.25 W/(m K).", "By the fitted force constants, the lowest optical mode at Γ is 125 cm⁻¹, moving the atoms mostly along c, with 67% of its kinetic energy on In (63% on In1) and 30% on Hf; and the lowest mode of the waves that double the cell, at q = (1/2, 0, 1/2), is 81 cm⁻¹, with 54% of its kinetic energy on Hf and 37% on In (22% on In2 and 15% on In1). A mode can be low because its atoms are heavy, so these shares needn't show which atom is held most loosely.", "A separate calculation of its harmonic spectrum, by frozen waves, found no imaginary mode at its own wavevectors."]}, "run_times": {"this_property": ["Drawing of randomly displaced supercells: 2 s on 4 vCPUs (AMD EPYC).", "r²SCAN single point, 144 runs: from 9 s (30 atoms, 9 k-points) to 29 s (50 atoms, 9 k-points) on 4 vCPUs (AMD EPYC), summing to 44 min.", "r²SCAN single point, 2 runs (50 atoms, 12 k-points): 11 to 12 s each on 16 vCPUs (AMD EPYC).", "r²SCAN DFPT permittivity and Born charges with their ground state (10 atoms, 98 k-points, further k-points of its own for the field's response): 13 s on 16 vCPUs (AMD EPYC).", "phono3py and FourPhonon, phonon Boltzmann transport with three-phonon scattering and randomly sampled four-phonon processes, after a fit of force constants to given forces (10 atoms, 1,089 three-phonon q-points): 4.1 min on 16 vCPUs (AMD EPYC).", "Together these used 4.2 vCPU-hours."]}}